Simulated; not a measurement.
{"series": "added F, on bare Ge(100), with buckled dimers (p(2×2))", "what_changes": "the coverage", "about": "These values are gathered from the members' own records, and the series may have further members that aren't given here. A pair of members is compared in the methods that have both. The methods disagree on it if two put it in opposite orders, each by more than any stated margin, and it's otherwise too close to tell if one is within that margin. Signs are counted likewise. A percentage is null where the mean size is within the margin. Agreement between methods doesn't show that they're right.", "quantities": [{"quantity": "the mean energy of 1/2 F₂(g) → F(surface), in eV", "methods_and_checks": ["r²SCAN+rVV10, on the lowest structures that a search on learned potentials and DFT's relaxations found. A mean or a change counts from the starting surface. RPBE, rev-vdW-DF2 and HSE06 are single points on the r²SCAN+rVV10 structures and lattice, and of those only rev-vdW-DF2 has dispersion. The cell keeps the untreated lattice, so a modified layer can be strained. Energies have no zero-point, thermal or spin–orbit terms, and none is a barrier. Against measurements, r²SCAN+rVV10 overbound atoms on metals by a mean 12% of their bonds (28% for halogens), where RPBE erred by 5%, and its shifts of levels were off by 38%. Both missed our marks. No binding energy was checked on a semiconductor."], "members": [{"member": "1.6 per nm², or 1/4 for each (1×1) cell of the unreconstructed face", "note": "The added atoms lie on the surface, and break none of its back bonds.", "r²SCAN+rVV10": -3.81, "RPBE": -3.38, "rev-vdW-DF2": -3.54, "HSE06": -3.71}, {"member": "3.1 per nm², or 1/2 for each (1×1) cell of the unreconstructed face", "note": "The added atoms lie on the surface, and break none of its back bonds.", "r²SCAN+rVV10": -3.79, "RPBE": -3.36, "rev-vdW-DF2": -3.51, "HSE06": -3.69}, {"member": "4.7 per nm², or 3/4 for each (1×1) cell of the unreconstructed face", "note": "The added atoms lie on the surface, and break none of its back bonds.", "r²SCAN+rVV10": -3.77, "RPBE": -3.32, "rev-vdW-DF2": -3.48, "HSE06": -3.66}, {"member": "6.3 per nm², or 1 for each (1×1) cell of the unreconstructed face", "note": "The added atoms lie on the surface, and break none of its back bonds.", "r²SCAN+rVV10": -3.75, "RPBE": -3.28, "rev-vdW-DF2": -3.44, "HSE06": -3.64}, {"member": "7.8 per nm², or 5/4 for each (1×1) cell of the unreconstructed face", "note": "Back bonds broken in the cell: 2. Added atoms that lie beneath a neighbour: 0.", "r²SCAN+rVV10": -3.69, "RPBE": -3.2, "rev-vdW-DF2": -3.42, "HSE06": -3.55}, {"member": "9.4 per nm², or 3/2 for each (1×1) cell of the unreconstructed face", "note": "Back bonds broken in the cell: 2. Added atoms that lie beneath a neighbour: 0.", "r²SCAN+rVV10": -3.66, "RPBE": -3.13, "rev-vdW-DF2": -3.37, "HSE06": -3.5}, {"member": "12.5 per nm², or 2 for each (1×1) cell of the unreconstructed face", "note": "Back bonds broken in the cell: 4. Added atoms that lie beneath a neighbour: 0.", "r²SCAN+rVV10": -3.6, "RPBE": -3.05, "rev-vdW-DF2": -3.32, "HSE06": -3.43}, {"member": "15.6 per nm², or 5/2 for each (1×1) cell of the unreconstructed face", "note": "Back bonds broken in the cell: 8. Added atoms that lie beneath a neighbour: 2. Atoms other than H, N, O, S and halogens that lie over 1.2 Å from the starting places that they best match: 6 Ge (up to 1.9 Å). New bonds among the surface's own atoms: 2 Ge–Ge.", "r²SCAN+rVV10": -3.54, "RPBE": -3.03, "rev-vdW-DF2": -3.27, "HSE06": -3.36}], "agreement": {"margin": 0.03, "all methods": {"on_each_member's_sign": {"agree": 8, "disagree": 0}, "on_each_pair's_order": {"agree": 22, "disagree": 0, "too_close_to_tell": 6}}, "RPBE against r²SCAN+rVV10": {"on_each_member's_sign": {"agree": 8, "disagree": 0}, "on_each_pair's_order": {"agree": 23, "disagree": 0, "too_close_to_tell": 5}, "mean_difference": 0.483, "mean_absolute_difference_as_percent_of_the_mean_size": 13.0, "mean_absolute_difference_in_changes_between_members_as_percent_of_their_mean_size": 47.7}, "rev-vdW-DF2 against r²SCAN+rVV10": {"on_each_member's_sign": {"agree": 8, "disagree": 0}, "on_each_pair's_order": {"agree": 23, "disagree": 0, "too_close_to_tell": 5}, "mean_difference": 0.283, "mean_absolute_difference_as_percent_of_the_mean_size": 7.6, "mean_absolute_difference_in_changes_between_members_as_percent_of_their_mean_size": 13.6}, "HSE06 against r²SCAN+rVV10": {"on_each_member's_sign": {"agree": 8, "disagree": 0}, "on_each_pair's_order": {"agree": 24, "disagree": 0, "too_close_to_tell": 4}, "mean_difference": 0.134, "mean_absolute_difference_as_percent_of_the_mean_size": 3.6, "mean_absolute_difference_in_changes_between_members_as_percent_of_their_mean_size": 33.7}}}, {"quantity": "the rise of the vacuum level over the slab's inside, in eV", "methods_and_checks": [{"for": ["1.6 per nm², or 1/4 for each (1×1) cell of the unreconstructed face", "3.1 per nm², or 1/2 for each (1×1) cell of the unreconstructed face", "4.7 per nm², or 3/4 for each (1×1) cell of the unreconstructed face", "6.3 per nm², or 1 for each (1×1) cell of the unreconstructed face"], "about": "r²SCAN+rVV10, on the lowest structures that a search on learned potentials and DFT's relaxations found. A mean or a change counts from the starting surface. RPBE, rev-vdW-DF2 and HSE06 are single points on the r²SCAN+rVV10 structures and lattice, and of those only rev-vdW-DF2 has dispersion. The cell keeps the untreated lattice, so a modified layer can be strained. Energies have no zero-point, thermal or spin–orbit terms, and none is a barrier. Against measurements, r²SCAN+rVV10 overbound atoms on metals by a mean 12% of their bonds (28% for halogens), where RPBE erred by 5%, and its shifts of levels were off by 38%. Both missed our marks. No binding energy was checked on a semiconductor."}, {"for": ["7.8 per nm², or 5/4 for each (1×1) cell of the unreconstructed face", "9.4 per nm², or 3/2 for each (1×1) cell of the unreconstructed face", "12.5 per nm², or 2 for each (1×1) cell of the unreconstructed face", "15.6 per nm², or 5/2 for each (1×1) cell of the unreconstructed face"], "about": "r²SCAN+rVV10, on the lowest structures that a search on learned potentials and DFT's relaxations found. A mean or a change counts from the starting surface. RPBE, rev-vdW-DF2 and HSE06 are single points on the r²SCAN+rVV10 structures and lattice, and of those only rev-vdW-DF2 has dispersion. The cell keeps the untreated lattice, so a modified layer can be strained. Energies have no zero-point, thermal or spin–orbit terms, and none is a barrier. Against measurements, r²SCAN+rVV10 overbound atoms on metals by a mean 12% of their bonds (28% for halogens), where RPBE erred by 5%, and its shifts of levels were off by 38%. Both missed our marks. No binding energy was checked on a semiconductor. A rebuilt layer's shift of levels depends on the structure that its search ended in, which all the methods share. In 76 such layers a second search moved it by a mean 22% (0.24 eV) in r²SCAN+rVV10, and by up to 2 eV, with a change of sign. It moved 78 plain overlayers' shifts by a mean 4%, and seven of those by 0.05 to 0.5 eV."}], "members": [{"member": "1.6 per nm², or 1/4 for each (1×1) cell of the unreconstructed face", "r²SCAN+rVV10": 0.57, "RPBE": 0.56, "rev-vdW-DF2": 0.57, "HSE06": 0.61}, {"member": "3.1 per nm², or 1/2 for each (1×1) cell of the unreconstructed face", "r²SCAN+rVV10": 1.12, "RPBE": 1.11, "rev-vdW-DF2": 1.14, "HSE06": 1.21}, {"member": "4.7 per nm², or 3/4 for each (1×1) cell of the unreconstructed face", "r²SCAN+rVV10": 1.68, "RPBE": 1.66, "rev-vdW-DF2": 1.7, "HSE06": 1.82}, {"member": "6.3 per nm², or 1 for each (1×1) cell of the unreconstructed face", "r²SCAN+rVV10": 2.2, "RPBE": 2.18, "rev-vdW-DF2": 2.24, "HSE06": 2.4}, {"member": "7.8 per nm², or 5/4 for each (1×1) cell of the unreconstructed face", "r²SCAN+rVV10": 1.93, "RPBE": 1.9, "rev-vdW-DF2": 1.97, "HSE06": 2.1}, {"member": "9.4 per nm², or 3/2 for each (1×1) cell of the unreconstructed face", "r²SCAN+rVV10": 2.32, "RPBE": 2.3, "rev-vdW-DF2": 2.38, "HSE06": 2.52}, {"member": "12.5 per nm², or 2 for each (1×1) cell of the unreconstructed face", "r²SCAN+rVV10": 2.51, "RPBE": 2.48, "rev-vdW-DF2": 2.58, "HSE06": 2.71}, {"member": "15.6 per nm², or 5/2 for each (1×1) cell of the unreconstructed face", "r²SCAN+rVV10": 2.6, "RPBE": 2.56, "rev-vdW-DF2": 2.68, "HSE06": 2.8}], "agreement": {"margin": 0.03, "all methods": {"on_each_member's_sign": {"agree": 8, "disagree": 0}, "on_each_pair's_order": {"agree": 28, "disagree": 0}}, "RPBE against r²SCAN+rVV10": {"on_each_member's_sign": {"agree": 8, "disagree": 0}, "on_each_pair's_order": {"agree": 28, "disagree": 0}, "mean_difference": -0.0225, "mean_absolute_difference_as_percent_of_the_mean_size": 1.2, "mean_absolute_difference_in_changes_between_members_as_percent_of_their_mean_size": 1.5}, "rev-vdW-DF2 against r²SCAN+rVV10": {"on_each_member's_sign": {"agree": 8, "disagree": 0}, "on_each_pair's_order": {"agree": 28, "disagree": 0}, "mean_difference": 0.0413, "mean_absolute_difference_as_percent_of_the_mean_size": 2.2, "mean_absolute_difference_in_changes_between_members_as_percent_of_their_mean_size": 4.0}, "HSE06 against r²SCAN+rVV10": {"on_each_member's_sign": {"agree": 8, "disagree": 0}, "on_each_pair's_order": {"agree": 28, "disagree": 0}, "mean_difference": 0.155, "mean_absolute_difference_as_percent_of_the_mean_size": 8.3, "mean_absolute_difference_in_changes_between_members_as_percent_of_their_mean_size": 8.1}}}, {"quantity": "the energy to take off GeF(g), in eV", "methods_and_checks": ["r²SCAN+rVV10. Each value is one local removal from the lowest structure that a search found, with ligands from within 5 Å. What stays behind was only relaxed, so a value is an upper bound, and can jump by several eV between members with the atom that was within reach and how well its hole heals. All the methods share those structures, so their agreement doesn't make such a jump a trend in etching. None has been checked against a measurement. RPBE, rev-vdW-DF2 and HSE06 are single points on the r²SCAN+rVV10 structures and lattice, and of those only rev-vdW-DF2 has dispersion. The cell keeps the untreated lattice, so a modified layer can be strained. Energies have no zero-point, thermal or spin–orbit terms, and none is a barrier."], "members": [{"member": "1.6 per nm², or 1/4 for each (1×1) cell of the unreconstructed face", "note": "Bonds cut: 3 Ge–Ge. It had 1 of its 1 ligand already. Its own record lists a doubt.", "r²SCAN+rVV10": 4.34, "RPBE": 3.18, "rev-vdW-DF2": 3.55, "HSE06": 4.21}, {"member": "3.1 per nm², or 1/2 for each (1×1) cell of the unreconstructed face", "note": "Bonds cut: 3 Ge–Ge. It had 1 of its 1 ligand already. With the rest in its lowest known form it would be 4.22 eV in r²SCAN+rVV10, by a run with a doubt.", "r²SCAN+rVV10": 4.47, "RPBE": 3.3, "rev-vdW-DF2": 3.69, "HSE06": 4.37}, {"member": "4.7 per nm², or 3/4 for each (1×1) cell of the unreconstructed face", "note": "Bonds cut: 3 Ge–Ge. It had 1 of its 1 ligand already.", "r²SCAN+rVV10": 4.36, "RPBE": 3.21, "rev-vdW-DF2": 3.58, "HSE06": 4.27}, {"member": "6.3 per nm², or 1 for each (1×1) cell of the unreconstructed face", "note": "Bonds cut: 3 Ge–Ge. It had 1 of its 1 ligand already.", "r²SCAN+rVV10": 4.34, "RPBE": 3.06, "rev-vdW-DF2": 3.48, "HSE06": 4.21}, {"member": "7.8 per nm², or 5/4 for each (1×1) cell of the unreconstructed face", "note": "Bonds cut: 2 Ge–Ge and 1 Ge–F. It had 1 of its 1 ligand already.", "r²SCAN+rVV10": 4.04, "RPBE": 2.75, "rev-vdW-DF2": 3.4, "HSE06": 3.74}, {"member": "9.4 per nm², or 3/2 for each (1×1) cell of the unreconstructed face", "note": "Bonds cut: 3 Ge–Ge. It had 1 of its 1 ligand already. Its own record lists a doubt.", "r²SCAN+rVV10": 4.24, "RPBE": 2.69, "rev-vdW-DF2": 3.1, "HSE06": 4.22}, {"member": "12.5 per nm², or 2 for each (1×1) cell of the unreconstructed face", "note": "Bonds cut: 2 Ge–Ge and 2 Ge–F. It had 1 of its 1 ligand already. Its own record lists a doubt.", "r²SCAN+rVV10": 4.3, "RPBE": 2.43, "rev-vdW-DF2": 3.16, "HSE06": 4.14}], "agreement": {"margin": 0.03, "all methods": {"on_each_member's_sign": {"agree": 7, "disagree": 0}, "on_each_pair's_order": {"agree": 13, "disagree": 3, "too_close_to_tell": 5}}, "RPBE against r²SCAN+rVV10": {"on_each_member's_sign": {"agree": 7, "disagree": 0}, "on_each_pair's_order": {"agree": 15, "disagree": 3, "too_close_to_tell": 3}, "mean_difference": -1.35, "mean_absolute_difference_as_percent_of_the_mean_size": 31.5, "mean_absolute_difference_in_changes_between_members_as_percent_of_their_mean_size": 194.9}, "rev-vdW-DF2 against r²SCAN+rVV10": {"on_each_member's_sign": {"agree": 7, "disagree": 0}, "on_each_pair's_order": {"agree": 16, "disagree": 2, "too_close_to_tell": 3}, "mean_difference": -0.876, "mean_absolute_difference_as_percent_of_the_mean_size": 20.4, "mean_absolute_difference_in_changes_between_members_as_percent_of_their_mean_size": 146.5}, "HSE06 against r²SCAN+rVV10": {"on_each_member's_sign": {"agree": 7, "disagree": 0}, "on_each_pair's_order": {"agree": 15, "disagree": 1, "too_close_to_tell": 5}, "mean_difference": -0.133, "mean_absolute_difference_as_percent_of_the_mean_size": 3.1, "mean_absolute_difference_in_changes_between_members_as_percent_of_their_mean_size": 64.3}}}, {"quantity": "the energy to take off GeF₂(g), in eV", "methods_and_checks": ["r²SCAN+rVV10. Each value is one local removal from the lowest structure that a search found, with ligands from within 5 Å. What stays behind was only relaxed, so a value is an upper bound, and can jump by several eV between members with the atom that was within reach and how well its hole heals. All the methods share those structures, so their agreement doesn't make such a jump a trend in etching. None has been checked against a measurement. RPBE, rev-vdW-DF2 and HSE06 are single points on the r²SCAN+rVV10 structures and lattice, and of those only rev-vdW-DF2 has dispersion. The cell keeps the untreated lattice, so a modified layer can be strained. Energies have no zero-point, thermal or spin–orbit terms, and none is a barrier."], "members": [{"member": "1.6 per nm², or 1/4 for each (1×1) cell of the unreconstructed face", "note": "Bonds cut: 3 Ge–Ge and 1 Ge–F. It had 1 of its 2 ligands, and took 1 from other atoms.", "r²SCAN+rVV10": 3.29, "RPBE": 1.86, "rev-vdW-DF2": 2.33, "HSE06": 3.03}, {"member": "3.1 per nm², or 1/2 for each (1×1) cell of the unreconstructed face", "note": "Bonds cut: 3 Ge–Ge and 1 Ge–F. It had 1 of its 2 ligands, and took 1 from other atoms.", "r²SCAN+rVV10": 3.07, "RPBE": 1.72, "rev-vdW-DF2": 2.16, "HSE06": 2.77}, {"member": "4.7 per nm², or 3/4 for each (1×1) cell of the unreconstructed face", "note": "Bonds cut: 3 Ge–Ge and 1 Ge–F. It had 1 of its 2 ligands, and took 1 from other atoms.", "r²SCAN+rVV10": 3.06, "RPBE": 1.57, "rev-vdW-DF2": 2.03, "HSE06": 2.78}, {"member": "6.3 per nm², or 1 for each (1×1) cell of the unreconstructed face", "note": "Bonds cut: 3 Ge–Ge and 1 Ge–F. It had 1 of its 2 ligands, and took 1 from other atoms.", "r²SCAN+rVV10": 2.93, "RPBE": 1.34, "rev-vdW-DF2": 1.84, "HSE06": 2.62}, {"member": "7.8 per nm², or 5/4 for each (1×1) cell of the unreconstructed face", "note": "Bonds cut: 2 Ge–Ge and 2 Ge–F. It had 2 of its 2 ligands already.", "r²SCAN+rVV10": 2.2, "RPBE": 0.52, "rev-vdW-DF2": 1.29, "HSE06": 1.74}, {"member": "9.4 per nm², or 3/2 for each (1×1) cell of the unreconstructed face", "note": "Bonds cut: 2 Ge–Ge and 2 Ge–F. It had 2 of its 2 ligands already.", "r²SCAN+rVV10": 2.28, "RPBE": 0.34, "rev-vdW-DF2": 1.27, "HSE06": 1.76}, {"member": "12.5 per nm², or 2 for each (1×1) cell of the unreconstructed face", "note": "Bonds cut: 2 Ge–Ge and 2 Ge–F. It had 2 of its 2 ligands already.", "r²SCAN+rVV10": 1.91, "RPBE": -0.02, "rev-vdW-DF2": 0.9, "HSE06": 1.38}, {"member": "15.6 per nm², or 5/2 for each (1×1) cell of the unreconstructed face", "note": "Bonds cut: 2 Ge–Ge. It had 2 of its 2 ligands already.", "r²SCAN+rVV10": 1.79, "RPBE": -0.09, "rev-vdW-DF2": 0.82, "HSE06": 1.18}], "agreement": {"margin": 0.03, "all methods": {"on_each_member's_sign": {"agree": 6, "disagree": 1, "too_close_to_tell": 1}, "on_each_pair's_order": {"agree": 26, "disagree": 1, "too_close_to_tell": 1}}, "RPBE against r²SCAN+rVV10": {"on_each_member's_sign": {"agree": 6, "disagree": 1, "too_close_to_tell": 1}, "on_each_pair's_order": {"agree": 26, "disagree": 1, "too_close_to_tell": 1}, "mean_difference": -1.66, "mean_absolute_difference_as_percent_of_the_mean_size": 64.7, "mean_absolute_difference_in_changes_between_members_as_percent_of_their_mean_size": 40.4}, "rev-vdW-DF2 against r²SCAN+rVV10": {"on_each_member's_sign": {"agree": 8, "disagree": 0}, "on_each_pair's_order": {"agree": 26, "disagree": 0, "too_close_to_tell": 2}, "mean_difference": -0.986, "mean_absolute_difference_as_percent_of_the_mean_size": 38.4, "mean_absolute_difference_in_changes_between_members_as_percent_of_their_mean_size": 10.5}, "HSE06 against r²SCAN+rVV10": {"on_each_member's_sign": {"agree": 8, "disagree": 0}, "on_each_pair's_order": {"agree": 26, "disagree": 0, "too_close_to_tell": 2}, "mean_difference": -0.409, "mean_absolute_difference_as_percent_of_the_mean_size": 15.9, "mean_absolute_difference_in_changes_between_members_as_percent_of_their_mean_size": 23.1}}}, {"quantity": "the energy to take off GeF₄(g), in eV", "methods_and_checks": ["r²SCAN+rVV10. Each value is one local removal from the lowest structure that a search found, with ligands from within 5 Å. What stays behind was only relaxed, so a value is an upper bound, and can jump by several eV between members with the atom that was within reach and how well its hole heals. All the methods share those structures, so their agreement doesn't make such a jump a trend in etching. None has been checked against a measurement. RPBE, rev-vdW-DF2 and HSE06 are single points on the r²SCAN+rVV10 structures and lattice, and of those only rev-vdW-DF2 has dispersion. The cell keeps the untreated lattice, so a modified layer can be strained. Energies have no zero-point, thermal or spin–orbit terms, and none is a barrier."], "members": [{"member": "4.7 per nm², or 3/4 for each (1×1) cell of the unreconstructed face", "note": "Bonds cut: 3 Ge–Ge and 3 Ge–F. It had 1 of its 4 ligands, and took 3 from other atoms. With the rest in its lowest known form it would be 3.72 eV in r²SCAN+rVV10.", "r²SCAN+rVV10": 3.86, "RPBE": 2.72, "rev-vdW-DF2": 3.14, "HSE06": 3.51}, {"member": "6.3 per nm², or 1 for each (1×1) cell of the unreconstructed face", "note": "Bonds cut: 3 Ge–Ge and 3 Ge–F. It had 1 of its 4 ligands, and took 3 from other atoms. With the rest in its lowest known form it would be 3.64 eV in r²SCAN+rVV10.", "r²SCAN+rVV10": 3.77, "RPBE": 2.51, "rev-vdW-DF2": 2.97, "HSE06": 3.36}, {"member": "7.8 per nm², or 5/4 for each (1×1) cell of the unreconstructed face", "note": "Bonds cut: 2 Ge–Ge and 3 Ge–F. It had 2 of its 4 ligands, and took 2 from other atoms. With the rest in its lowest known form it would be 3.07 eV in r²SCAN+rVV10.", "r²SCAN+rVV10": 3.25, "RPBE": 1.64, "rev-vdW-DF2": 2.49, "HSE06": 2.74}, {"member": "9.4 per nm², or 3/2 for each (1×1) cell of the unreconstructed face", "note": "Bonds cut: 3 Ge–F and 2 Ge–Ge. It had 3 of its 4 ligands, and took 1 from other atoms.", "r²SCAN+rVV10": 2.44, "RPBE": 0.46, "rev-vdW-DF2": 1.61, "HSE06": 1.71}, {"member": "12.5 per nm², or 2 for each (1×1) cell of the unreconstructed face", "note": "Bonds cut: 2 Ge–Ge and 3 Ge–F. It had 3 of its 4 ligands, and took 1 from other atoms.", "r²SCAN+rVV10": 2.22, "RPBE": 0.15, "rev-vdW-DF2": 1.31, "HSE06": 1.51}, {"member": "15.6 per nm², or 5/2 for each (1×1) cell of the unreconstructed face", "note": "Bonds cut: 3 Ge–F and 1 Ge–Ge. It had 3 of its 4 ligands, but by the net change it left 1 of those behind, and took 2 from other atoms.", "r²SCAN+rVV10": 1.67, "RPBE": 0.01, "rev-vdW-DF2": 1.06, "HSE06": 0.82}], "agreement": {"margin": 0.03, "all methods": {"on_each_member's_sign": {"agree": 5, "disagree": 0, "too_close_to_tell": 1}, "on_each_pair's_order": {"agree": 15, "disagree": 0}}, "RPBE against r²SCAN+rVV10": {"on_each_member's_sign": {"agree": 5, "disagree": 0, "too_close_to_tell": 1}, "on_each_pair's_order": {"agree": 15, "disagree": 0}, "mean_difference": -1.62, "mean_absolute_difference_as_percent_of_the_mean_size": 56.5, "mean_absolute_difference_in_changes_between_members_as_percent_of_their_mean_size": 41.8}, "rev-vdW-DF2 against r²SCAN+rVV10": {"on_each_member's_sign": {"agree": 6, "disagree": 0}, "on_each_pair's_order": {"agree": 15, "disagree": 0}, "mean_difference": -0.772, "mean_absolute_difference_as_percent_of_the_mean_size": 26.9, "mean_absolute_difference_in_changes_between_members_as_percent_of_their_mean_size": 11.4}, "HSE06 against r²SCAN+rVV10": {"on_each_member's_sign": {"agree": 6, "disagree": 0}, "on_each_pair's_order": {"agree": 15, "disagree": 0}, "mean_difference": -0.593, "mean_absolute_difference_as_percent_of_the_mean_size": 20.7, "mean_absolute_difference_in_changes_between_members_as_percent_of_their_mean_size": 22.3}}}]}